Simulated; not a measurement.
{"formula": "ZrPd2Pt5", "space_group": "I4/mmm", "property": "surface energy and work function", "of": {"face": "(1 1 4)", "termination": "ZrPd2Pt5, with ZrPd2Pt5 at 2.30 Å beneath it as cut"}, "method": {"name": "r²SCAN on a slab", "program": "dft", "known_error": "In our r²SCAN tests, work functions were 0.2 eV too low on average and up to 0.7 (37 faces of 16 crystals), and five elements' mean surface energies within 21% of measurement; compounds' are untested."}, "notes": ["The surface stress is rough: in our test on one face of a metal, it went from 0.8 to 1.9 N/m with the mesh and the thickness.", "The cut breaks 14.6 Pd–Pt (2.78 to 2.85 Å), 14.6 Pt–Pt (2.80 to 2.82 Å), 10.9 Zr–Pt (2.80 to 2.82 Å) and 3.6 Pd–Pd (2.82 Å) bonds per nm², for the two new faces together.", "The slab is bare and stoichiometric. A learned potential (PET-OMat) chose its cut and starting positions, from which r²SCAN relaxed it. A reconstruction may have been missed, and no other thickness was tried.", "The values leave out spin–orbit coupling."], "values": {"surface_energy_J_per_m2": 1.73, "work_function_eV": 5.13, "tensile_surface_stress_averaged_over_directions_N_per_m": 3.7, "outer_atoms_move_out_from_slab_middle_A": {"Pd": -0.06, "Pt": {"least": -0.09, "greatest": 0.08}, "Zr": -0.02}}, "structure": {"cell": {"a": 3.989, "c": 15.823}, "sites": [["Zr", "2a", 0, 0, 0], ["Pd", "4e", 0, 0, 0.2535], ["Pt", "2b", 0, 0, 0.5], ["Pt", "8g", 0, 0.5, 0.1245]], "relaxed_in": "r²SCAN", "starting_structure": "a guess, made by putting other elements into another crystal's structure, and relaxing or resizing it with learned potentials", "slab": {"atoms": 40, "thickness_A": 11.5, "surface_cell": {"a": 5.64, "b": 10.12, "gamma": 73.8}}}, "ground_state": {"method": "r²SCAN", "program": "dft", "energy_above_hull_meV_per_atom": 0, "magnetic_order": "none"}, "run_times": {"this_property": ["The learned potential PET-OMat, first guess at the structure, which DFT may not use (8 atoms): 12 s on 4 vCPUs (Intel Xeon).", "The learned potential PET-OMat, screening and relaxations of candidate slabs, 3 runs (at most 112 atoms): from 24 s (1 face) to 2.9 min (14 faces) on 16 vCPUs, summing to 3.8 min.", "r²SCAN relaxation in a fixed cell, 5 runs (cell with vacuum): from 23 s (16 atoms, 100 k-points, 4 steps) to 3.5 min (48 atoms, 25 k-points, 5 steps) on 16 vCPUs, summing to 8.2 min.", "r²SCAN single point, 6 runs: from 52 s (24 atoms, 98 k-points, cell with vacuum) to 3.2 min (48 atoms, 49 k-points, cell with vacuum) on 16 vCPUs, summing to 10 min.", "r²SCAN single point, 3 runs: from 86 s (8 atoms, 1,764 k-points) to 2.5 min (8 atoms, 1,666 k-points) on 4 vCPUs (Intel Xeon), summing to 5.8 min.", "Together these used 6.4 vCPU-hours.", "These runs were for 5 cuts of its faces together."]}}